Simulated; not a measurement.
{"formula": "LaAlGe", "space_group": "I4_1md", "property": "dilute substitutional solute", "of": {"solute": "Bi"}, "method": {"name": "r²SCAN supercell, relaxed in a fixed cell and corrected for its strain", "program": "dft", "known_error": "In pure non-magnetic metals, plain r²SCAN missed 22 measured heats of solution by 0.13 eV on average and up to 0.5, 32 changes of volume by 0.6 Å³ and up to 3.8, with transition metals' the worst, and 18 bindings with a vacancy by 0.07 eV and up to 0.2, and all three heats at saturation were 0.3 to 0.7 eV too high; no compound was checked."}, "notes": ["One atom of Bi took the place of one of Ge or Al or La in a supercell of 54 atoms that repeats every 11.9 Å, and the atoms were relaxed in the fixed cell. Each of three unlike sites was calculated."], "values": {"replaces": "Ge", "heat_of_solution_from_its_element_eV": 0.09, "chemical_potential_of_the_replaced_atom_for_that_heat_from_its_element_eV": -1.18, "heat_of_solution_at_saturation_eV": 1.49, "change_of_volume_Å3_per_solute_atom": 15.8}, "structure": {"cell": {"a": 4.377, "c": 14.759}, "sites": [["La", "4a", 0, 0, 0], ["Al", "4a", 0, 0, 0.4167], ["Ge", "4a", 0, 0, 0.5837]], "relaxed_in": "r²SCAN", "starting_structure": "a measured one from the Crystallography Open Database"}, "ground_state": {"method": "r²SCAN", "program": "dft", "energy_above_hull_meV_per_atom": 0, "magnetic_order": "none"}, "notes_on_the_results": {"notes": ["Its heat of solution on Ge is 0.09 eV, counted from rhombohedral Bi (space group R-3m). That is for the growth of the host that favours the solute most, with a chemical potential, counted from the element at 0 K, of −1.18 eV for Ge, in equilibrium with solid La₃Al₂Ge₂ from our own calculations and solid LaAl₂ from the Materials Project. The heat would be 0.89 eV on Al and 1.67 eV on La, in the growth that favours each. So those differences needn't be site preferences. The Bi prefers the site of Ge to that of Al by 0.92 eV where the host is grown poorest in Ge, the site of Ge to that of Al by 0.34 eV where it is poorest in Al, and the site of Ge to that of Al by 0.47 eV where it is poorest in La. At saturation the heat on Ge is 1.49 eV, with chemical potentials, counted from the elements at 0 K, of −0.55 eV for Bi and −0.34 eV for Ge, in equilibrium with elemental Al and solid LaBi from the Materials Project. The higher the heat at saturation, the less dissolves.", "With the Bi on Ge, relaxing moves the nearest atoms: 3 Al by 0.19 Å outwards. The Bi stays on the site, and as nearest neighbours has 3 Al at 2.66 to 2.70 Å. By the cell's stress and the host's bulk modulus, each atom of Bi would swell the crystal by 15.8 Å³, or 67% of a mean atom's volume. For the fixed cell's strain, 0.03 eV has been taken off its energy there. For a large misfit, larger cells changed the heats by up to 0.2 eV in our three tests, and may change them by more. This state has no moments, and no run started with one on the solute.", "On Al the Bi would change the volume by +20.6 Å³, and has 3 Ge at 2.73 to 2.78 Å. On La it would change the volume by +3.8 Å³, ends 0.88 Å off the site, and has 6 Al at 2.92 to 3.49 Å and 4 Ge at 3.22 Å.", "No site between the atoms was calculated. Each cell was relaxed again after the Bi had been pushed 0.3 Å off its place, so that no symmetry could hold it. That gained no more than 0.02 eV. A lower form may still have been missed. Zero-point motion and the entropy of vibrations are left out."]}, "run_times": {"this_property": ["Choice of a supercell: 2 s on 16 vCPUs (AMD EPYC).", "r²SCAN single point, 3 runs (6 atoms, 1,125 k-points): 16 to 19 s each on 4 vCPUs (AMD EPYC), summing to 51 s.", "r²SCAN single point, 3 runs (54 atoms, 5×5×5 k-mesh): 96 s to 2.2 min each on 16 vCPUs (AMD EPYC), summing to 5.8 min.", "r²SCAN relaxation in a fixed cell, 9 runs (54 atoms, 16 k-points): from 28 s (4 steps) to 75 s (6 steps) on 16 vCPUs (AMD EPYC), summing to 6.9 min.", "Together these used 3.5 vCPU-hours.", "Its runs, timed or not, include those on the perfect crystal, but not any shared ones behind its elements' energies and its competing phases."]}}